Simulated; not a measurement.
{"title": "On CoF₂(110), one Co atom takes 2 CH₃ in exchange for the surface's halide", "sort": "ligand exchange", "process": "A model of a step in thermal atomic layer etching. Materials and reagents are varied systematically, so this pair needn't be a known or workable etch.", "surface": "CoF₂(110). The reacting atom is one of the top Co atoms, chosen for its low coordination. It starts with 5 F as neighbours, of which no F is terminal.", "notation": "Each energy is that of its equation's right side less the left, so it's negative where energy is released. What isn't in square brackets is a gas.", "series": [{"series": "On fluorides and fluorinated surfaces, a metal atom takes 2 CH₃ in exchange for the surface's halide", "what_changes": "the surface", "here": "CoF₂(110)"}, {"series": "On the (110) face of a rutile difluoride, a metal atom takes 2 CH₃ in exchange for the surface's halide", "what_changes": "the compound", "here": "CoF₂"}, {"series": "On CoF₂(110), one Co atom takes 2 of an anionic ligand in exchange for the surface's halide", "what_changes": "the ligand", "here": "CH₃"}, {"series": "On CoF₂(110), one Co atom takes one CH₃ after another", "what_changes": "their number", "here": 2}, {"series": "On fluorides and fluorinated surfaces, a metal atom takes as many CH₃ as its valence", "what_changes": "the surface", "here": "CoF₂(110)"}], "method": {"slab": "The slab was cut from the crystal, at r²SCAN+rVV10's lattice, as a stoichiometric and nonpolar one whose ending the learned potential PET-MAD chose. Both its sides were relaxed in r²SCAN+rVV10 before its lowest atoms were held. Its ions start in high spin, in an antiferromagnetic order. The searches for lower electronic states keep that order, and no Hubbard U is used. For this record DFT relaxed all but the 30 held atoms of the slab's 108 (Co₃₆F₇₂), in a periodic cell of 11.58 by 11.58 Å at 111° (1.25 nm²) that is 27.5 Å high.", "dft": "Plane-wave PAW DFT in our DFT code, with a cutoff of 570 eV (around which the plane waves fade out), the Γ point alone, Gaussian smearing of 0.02 eV and a dipole correction. Each gas is one molecule in a box, at the same cutoff. Structures were converged on r²SCAN+rVV10's own forces, to 0.03 eV/Å unless a doubt says otherwise, by our optimiser, in which a learned potential only chooses the next point. Each energy is then a single point with a search for lower electronic states, magnetic ones included. The values in HSE06-D3(BJ), rev-vdW-DF2 and RPBE are such single points on r²SCAN+rVV10's structures, and not those methods' own minima or saddles. RPBE has no dispersion term, so can put a state that dispersion binds, as it does a large adsorbed molecule, far too high.", "search": "Each changed surface was searched with the potential PET-MAD-S 1.6, learned from r²SCAN without spin, with D3(BJ) added, in 288 to 624 relaxations from random starts, short hot dynamics, ligands placed anew and hops of anions. That potential was shown Mg in place of Co, and Zn for the reacting atom, and in a second search Co itself there, for low spin. The lowest forms were then annealed and ranked again by a second learned potential, for further starts. Only forms in which every ligand is whole and bonded to the reacting atom, and no other metal atom has moved by over 1.6 Å, were counted. Those counts include a deeper search, from new starts and with more moves of anions, for the surface with 2 CH₃ on its Co atom and 2 F fewer and the surface without its Co atom and 2 F. The vacancy was also searched without the limit on moves. Molecules' shapes and spins were searched with the learned potential OrbMol-v2. DFT relaxed the lowest one or few of each, and its own lowest is given. A lower form may exist.", "crystal": "The bulk crystal is CoF₂ in the space group P4_2/mnm, relaxed in r²SCAN+rVV10, with a 5×5×7 mesh of k-points. It starts as an antiferromagnet, and its largest moment in μB ends at 2.8 in HSE06-D3(BJ), 2.6 in RPBE, 2.6 in rev-vdW-DF2 and 2.7 in r²SCAN+rVV10."}, "known_errors": ["This sort missed our check against the temperatures at which chlorosilanes and TiCl₄ begin to etch fluoride powders, which tests only an order. Over 17 cases, the energy of an atom's whole removal from one flat face in r²SCAN+rVV10 put 28 of 38 like pairs (74%) in the measured order, where the mark was 75% and chance gives 50%. Those cases rest on seven slabs, and no other ligand or sort of surface was tested.", "A search with twice the effort and another seed led DFT to a form of one of the changed surfaces over 0.1 eV lower in 11 of 46 repeated cases (by up to 1.33 eV). Those repeats were made without any deeper search. On halides, slabs with 1.5 to 2.1 times the atoms changed 12 cases' energies by 0.076 eV on average (2.1% of their mean size), and by at most 0.22. VASP, on the same structures and where it found the same total moments, changed 26 cases' energies by 0.035 eV on average (1.3% of their mean size), and by at most 0.18. A finer k-mesh changed 24 cases' energies by 0.007 eV on average (0.2% of their mean size), and by at most 0.08.", "With two or more ligands on the atom, one search alone can miss a far lower form. ", "Molecules and crystals passed our check of the changes between like cases, against measured or tabulated enthalpies, which include the vibrations that these energies lack. r²SCAN+rVV10's mean errors, with their shares of the enthalpies' mean size, were 0.17 eV (5%) for 19 sublimations of halides, 0.10 eV (9%) for 13 gaseous dimers and adducts, 0.31 eV (33%) for 9 gas reactions that each exchange two to four F for Cl (half of it from InF₃ alone) and 0.33 eV (35%) for 4 reactions that form gaseous acetylacetonates. In the first two groups its values mostly lie above the enthalpies. On r²SCAN+rVV10's structures the four shares were 4, 8, 50 and 52% in HSE06-D3(BJ); 11, 10, 39 and 46% in rev-vdW-DF2; 43, 42, 41 and 53% in RPBE; 4, 5, 35 and 24% in ωB97M-V.", "Energies are electronic ones, extrapolated to no smearing, with no zero-point, thermal or entropy terms and no spin–orbit coupling. They hold for this slab and coverage, and the slab's size wasn't varied for this case.", "These are differences between minima. No barrier was calculated, nor any decomposition of the ligands, and each gas is the one written molecule, though some would condense or form larger ones."], "values": [{"quantity": "energy to take up the last ligand from its acid", "definition": "[the surface with 1 CH₃ on its Co atom and 1 F fewer] + CH₄ → [the surface with 2 CH₃ on its Co atom and 2 F fewer] + HF", "eV": {"r²SCAN+rVV10": 2.85, "HSE06-D3(BJ)": 2.64, "rev-vdW-DF2": 2.34, "RPBE": 1.98}, "agreement": "The 3 methods with dispersion agree on the sign, and span 0.51 eV, or 18% of r²SCAN+rVV10's value. RPBE, without dispersion, has the same sign as r²SCAN+rVV10."}, {"quantity": "energy for the atom to leave with its ligands", "definition": "[the surface with 2 CH₃ on its Co atom and 2 F fewer] → [the surface without its Co atom and 2 F] + Co(CH₃)₂", "eV": {"r²SCAN+rVV10": 2.33, "HSE06-D3(BJ)": 2.17, "rev-vdW-DF2": 1.85, "RPBE": 0.72}, "agreement": "The 3 methods with dispersion agree on the sign, and span 0.48 eV, or 21% of r²SCAN+rVV10's value. RPBE, without dispersion, has the same sign as r²SCAN+rVV10."}, {"quantity": "energy for the atom to leave as its plain halide", "definition": "[the starting surface] → [the surface without its Co atom and 2 F] + CoF₂", "eV": {"r²SCAN+rVV10": 4.46, "HSE06-D3(BJ)": 4.17, "rev-vdW-DF2": 3.26, "RPBE": 1.94}, "agreement": "The 3 methods with dispersion agree on the sign, and span 1.20 eV, or 27% of r²SCAN+rVV10's value. RPBE, without dispersion, has the same sign as r²SCAN+rVV10."}, {"quantity": "energy of the whole removal from this site", "definition": "[the starting surface] + 2 CH₄ → [the surface without its Co atom and 2 F] + Co(CH₃)₂ + 2 HF", "eV": {"r²SCAN+rVV10": 7.44, "HSE06-D3(BJ)": 7.07, "rev-vdW-DF2": 6.14, "RPBE": 4.8}, "agreement": "The 3 methods with dispersion agree on the sign, and span 1.30 eV, or 17% of r²SCAN+rVV10's value. RPBE, without dispersion, has the same sign as r²SCAN+rVV10."}, {"quantity": "energy of the vacancy's healing", "definition": "[the surface without its Co atom and 2 F] → [the surface without its Co atom and 2 F, with its other metal atoms free to change sites]", "eV": {"HSE06-D3(BJ)": -0.55, "rev-vdW-DF2": -0.46, "RPBE": -0.29}}, {"quantity": "energy of the whole removal from the bulk crystal", "definition": "[one Co atom's share of the bulk crystal] + 2 CH₄ → Co(CH₃)₂ + 2 HF", "eV": {"r²SCAN+rVV10": 6.2, "HSE06-D3(BJ)": 5.93, "rev-vdW-DF2": 5.26, "RPBE": 4.35}, "agreement": "The 3 methods with dispersion agree on the sign, and span 0.94 eV, or 15% of r²SCAN+rVV10's value. RPBE, without dispersion, has the same sign as r²SCAN+rVV10."}, {"quantity": "energy to take up the last ligand from another reagent", "definition": "[the surface with 1 CH₃ on its Co atom and 1 F fewer] + Al(CH₃)₃ → [the surface with 2 CH₃ on its Co atom and 2 F fewer] + AlF(CH₃)₂", "eV": {"r²SCAN+rVV10": 0.68, "HSE06-D3(BJ)": 0.6, "rev-vdW-DF2": 0.24, "RPBE": -0.08}, "agreement": "The 3 methods with dispersion agree on the sign, and span 0.44 eV, or 65% of r²SCAN+rVV10's value. RPBE, without dispersion, has the opposite sign to r²SCAN+rVV10."}, {"quantity": "energy of the whole removal from this site by that reagent", "definition": "[the starting surface] + 2 Al(CH₃)₃ → [the surface without its Co atom and 2 F] + Co(CH₃)₂ + 2 AlF(CH₃)₂", "eV": {"r²SCAN+rVV10": 3.1, "HSE06-D3(BJ)": 3.0, "rev-vdW-DF2": 1.93, "RPBE": 0.68}, "agreement": "The 3 methods with dispersion agree on the sign, and span 1.17 eV, or 38% of r²SCAN+rVV10's value. RPBE, without dispersion, has the same sign as r²SCAN+rVV10."}], "notes": ["With 2 CH₃, the Co atom has moved 2.1 Å from its site, and is already partly removed.", "In RPBE and rev-vdW-DF2 a slab has next to no gap where r²SCAN+rVV10 gives it one, so those values are less sure.", "The energies of leaving and removal are to the vacancy at the atom's own site. Adding the energy of healing gives them once its neighbours have moved.", "HSE06-D3(BJ)'s values are less sure, since the program warned of the starting surface, the surface with 1 CH₃ on its Co atom and 1 F fewer, the surface with 2 CH₃ on its Co atom and 2 F fewer, the surface without its Co atom and 2 F and the surface without its Co atom and 2 F, with its other metal atoms free to change sites (dispersion reference change).", "D3's coefficients for Co switch near these structures, by a step of about 0.05 eV for each such atom, so HSE06-D3(BJ)'s values, and any that build on them, are less sure.", "rev-vdW-DF2's values are less sure, since the program warned of the surface without its Co atom and 2 F, with its other metal atoms free to change sites (unconfirmed state).", "RPBE's values are less sure, since the program warned of CoF₂ (changed orbitals)."], "states": {"about": "All of these are r²SCAN+rVV10's, unless a key names another method. An atom's number is its place in the cell, and a bonded neighbour is any atom within about 1.3 times the sum of the covalent radii. Atoms' moments are Hirshfeld's. A slab's gap and edges are those of the whole thin slab at its k-points, surface states and underside included, so they aren't the material's own. Where a molecule has no bound empty level, its LUMO is a state of its box. The dipole is the whole cell's, and is positive where its positive end is on top. Numbers differ from state to state. Positions are those of the reacting atom, its ligands and their bonded neighbours, or of the atoms around a vacancy, with the vacuum along +z.", "each": [{"state": "the starting surface", "formula": "Co₃₆F₇₂", "bonded_neighbours_Å": {"Co30": "F54 1.97, F92 2.01, F64 2.01, F82 2.02, F85 2.02"}, "bonds_that_tie_it_to_the_surface_Å": {"Co30": [1.97, 2.01, 2.01, 2.02, 2.02]}, "bader_charges_e": {"Co30": 1.52}, "moments_muB": {"cell": 0.0, "Co30": 2.74, "sizes on the other Co": "2.70 to 2.74"}, "gap_eV": {"r²SCAN+rVV10": 1.0, "HSE06-D3(BJ)": 4.01}, "band_edges_from_the_vacuum_eV": {"r²SCAN+rVV10": {"highest_filled": -5.92, "lowest_empty": -4.93}, "HSE06-D3(BJ)": {"highest_filled": -7.47, "lowest_empty": -3.46}}, "dipole_e_Å": 0.0, "positions_Å": "Co30 8.13 6.21 13.73; F54 8.09 6.16 11.76; F64 7.51 8.12 13.62; F82 8.76 4.32 14.08; F85 6.14 6.12 14.08; F92 10.13 6.32 13.62"}, {"state": "the surface with 1 CH₃ on its Co atom and 1 F fewer", "formula": "Co₃₆CH₃F₇₁", "other_starts_relaxed_by_dft_lie_higher_by_eV": [0.15, 0.52, 0.66, 0.67, 0.7, 0.83], "bonded_neighbours_Å": {"Co30": "F54 1.98, F64 2.03, F91 2.07, F82 2.11, C108 2.13"}, "bonds_that_tie_it_to_the_surface_Å": {"Co30": [1.98, 2.03, 2.07, 2.11]}, "ligands'_bonds_to_metal_atoms_Å": ["CH₃: C108–Co30 2.13, C108–Co31 2.13"], "rise_from_its_starting_place_Å": 0.02, "bader_charges_e": {"Co30": 1.4, "C108": -0.52, "sum over the ligands": -0.46}, "moments_muB": {"cell": 0.0, "Co30": 2.7, "sizes on the other Co": "2.70 to 2.74"}, "gap_eV": {"r²SCAN+rVV10": 0.97, "HSE06-D3(BJ)": 3.9}, "dipole_e_Å": 0.14}, {"state": "the surface with 2 CH₃ on its Co atom and 2 F fewer", "formula": "Co₃₆C₂H₆F₇₀", "other_starts_relaxed_by_dft_lie_higher_by_eV": [0.01, 0.3, 0.45, 0.58, 0.72, 0.74], "bonded_neighbours_Å": {"Co30": "C111 1.94, C107 2.31, F81 2.02, F96 2.07"}, "bonds_that_tie_it_to_the_surface_Å": {"Co30": [2.02, 2.07]}, "ligands'_bonds_to_metal_atoms_Å": ["CH₃: C107–Co30 2.31, C107–Co31 2.00", "CH₃: C111–Co30 1.94"], "rise_from_its_starting_place_Å": 1.8, "bader_charges_e": {"Co30": 1.11, "C107": -0.48, "C111": -0.35, "sum over the ligands": -0.81}, "moments_muB": {"cell": 0.0, "Co30": 2.65, "sizes on the other Co": "2.69 to 2.74"}, "gap_eV": {"r²SCAN+rVV10": 0.76, "HSE06-D3(BJ)": 2.83}, "band_edges_from_the_vacuum_eV": {"r²SCAN+rVV10": {"highest_filled": -5.64, "lowest_empty": -4.88}, "HSE06-D3(BJ)": {"highest_filled": -6.36, "lowest_empty": -3.53}}, "dipole_e_Å": 0.2, "positions_Å": "Co30 7.92 5.13 15.53; Co31 5.66 8.38 13.84; F81 8.95 4.11 14.12; F96 6.46 3.74 15.03; C107 6.71 6.81 14.51; H108 6.69 6.06 13.71; H109 6.18 6.55 15.43; H110 7.75 7.15 14.67; C111 8.85 5.50 17.18; H112 9.31 4.59 17.59; H113 9.64 6.23 16.98; H114 8.17 5.91 17.93"}, {"state": "CH₄", "formula": "CH₄", "bonded_neighbours_Å": {"H1": "C2 1.09"}, "bader_charges_e": {"H1": -0.01, "C2": 0.02}}, {"state": "HF", "formula": "HF", "bonded_neighbours_Å": {"H1": "F2 0.92"}, "bader_charges_e": {"H1": 0.72, "F2": -0.72}}, {"state": "the surface without its Co atom and 2 F", "formula": "Co₃₅F₇₀", "other_starts_relaxed_by_dft_lie_higher_by_eV": [0.1, 0.16], "bonded_neighbours_Å": {"F53": "Co18 1.96, Co8 1.96", "F81": "Co35 1.87, Co21 1.99", "F84": "Co30 1.87, Co23 1.99", "Co35": "F81 1.87, F78 1.99, F97 2.00, F88 2.08, F99 2.11", "F63": "Co29 1.94, Co30 2.00", "Co27": "F98 1.92, F97 1.94, F89 2.04, F91 2.06, F90 2.09", "Co29": "F98 1.92, F63 1.94, F93 2.04, F91 2.05, F92 2.09", "Co21": "F95 1.95, F81 1.99, F94 2.00, F83 2.12, F80 2.15"}, "moments_muB": {"cell": -3.0, "sizes on the other Co": "2.69 to 2.74"}, "gap_eV": {"r²SCAN+rVV10": 0.82, "HSE06-D3(BJ)": 3.79}, "dipole_e_Å": 0.14, "positions_Å": "Co21 7.61 2.67 13.91; Co27 11.14 7.88 13.63; Co29 8.61 9.62 13.63; Co35 10.79 4.32 13.81; F53 8.21 6.33 11.79; F63 6.88 9.22 14.44; F81 8.95 4.13 14.11; F84 5.89 6.23 14.11"}, {"state": "Co(CH₃)₂", "formula": "CoC₂H₆", "other_starts_relaxed_by_dft_lie_higher_by_eV": [0.32], "bonded_neighbours_Å": {"Co1": "C2 1.95, C6 1.95"}, "bader_charges_e": {"Co1": 0.75, "C2": -0.38, "C6": -0.38}, "moments_muB": {"molecule": 3.0, "Co1": 2.64, "C2": 0.13, "C6": 0.13}, "homo_lumo_gap_eV": {"r²SCAN+rVV10": 1.98, "HSE06-D3(BJ)": 3.53}, "positions_Å": "Co1 8.54 7.53 8.53; C2 6.86 7.39 7.54; H3 6.76 6.37 7.17; H4 6.04 7.62 8.22; H5 6.85 8.09 6.70; C6 10.19 8.55 8.46; H7 10.31 9.09 9.41; H8 11.03 7.86 8.33; H9 10.18 9.27 7.64"}, {"state": "CoF₂", "formula": "CoF₂", "other_starts_relaxed_by_dft_lie_higher_by_eV": [0.0], "bonded_neighbours_Å": {"Co1": "F3 1.71, F2 1.71"}, "bader_charges_e": {"Co1": 1.3, "F3": -0.65}, "moments_muB": {"molecule": 3.0, "Co1": 2.65, "F2": 0.17, "F3": 0.17}}, {"state": "the surface without its Co atom and 2 F, with its other metal atoms free to change sites", "formula": "Co₃₅F₇₀", "other_starts_relaxed_by_dft_lie_higher_by_eV": [0.59], "bonded_neighbours_Å": {"Co23": "F84 1.95, F53 1.97, F91 2.04, F63 2.04, F81 2.07", "F53": "Co23 1.97, Co18 2.04, Co8 2.05", "F84": "Co30 1.95, Co23 1.95", "F81": "Co35 2.04, Co21 2.05, Co23 2.07", "F91": "Co35 2.00, Co23 2.04, Co27 2.10", "F63": "Co29 2.02, Co30 2.04, Co23 2.04", "Co21": "F83 1.90, F96 1.95, F82 2.04, F80 2.04, F81 2.05", "Co25": "F86 1.90, F97 1.94, F88 2.03, F89 2.04, F87 2.05"}, "moments_muB": {"cell": -3.0, "sizes on the other Co": "2.69 to 2.75"}, "gap_eV": {"r²SCAN+rVV10": 0.87, "HSE06-D3(BJ)": 3.88}, "dipole_e_Å": 0.31}, {"state": "Al(CH₃)₃", "formula": "AlC₃H₉", "bonded_neighbours_Å": {"Al1": "C2 1.95, C10 1.95, C6 1.95"}, "bader_charges_e": {"Al1": 2.35, "C10": -0.75}}, {"state": "AlF(CH₃)₂", "formula": "AlC₂H₆F", "bonded_neighbours_Å": {"Al1": "F2 1.66, C3 1.94, C7 1.94"}, "bader_charges_e": {"Al1": 2.41, "F2": -0.89, "C7": -0.77}}]}, "run_times": ["r²SCAN+rVV10 relaxation in our DFT code, with the learned potential PET-MAD choosing the steps, 20 runs (105 to 114 atoms): 1,348 to 7,636 s each on 16 vCPUs (AMD EPYC, Intel Xeon).", "r²SCAN+rVV10 single point in our DFT code, with a search for lower electronic states, 20 runs (105 to 114 atoms): 1,038 to 3,924 s each on 16 vCPUs (AMD EPYC, AMD EPYC 9755, Intel Xeon, Intel Xeon 6975P-C).", "search for low forms with the learned potential PET-MAD and D3(BJ), 10 runs (105 to 114 atoms): 903 to 4,409 s each on 16 vCPUs (AMD EPYC, Intel Xeon).", "rev-vdW-DF2 single point in our DFT code, with a search for lower electronic states, 5 runs (105 to 114 atoms): 337 to 929 s each on 16 vCPUs (AMD EPYC, Intel Xeon, Intel Xeon 6975P-C).", "RPBE single point in our DFT code, with a search for lower electronic states, 5 runs (105 to 114 atoms): 504 to 1,770 s each on 16 vCPUs (AMD EPYC 9755, Intel Xeon).", "HSE06-D3(BJ) single point in our DFT code, with a search for lower electronic states, 2 runs (105 to 108 atoms): 4,300 to 6,522 s each on 16 vCPUs (Intel Xeon).", "anneals by molecular dynamics, and relaxations with a learned potential, and not DFT, 4 runs (105 to 114 atoms): 103 to 126 s each on one shared H100.", "HSE06-D3(BJ) single point in our DFT code, with a search for lower electronic states, 3 runs (105 to 114 atoms): 70 to 85 s each on one H100.", "search for a molecule's low forms with the learned potential OrbMol-v2, 6 runs (2 to 13 atoms): 12 to 26 s each on 8 vCPUs (AMD EPYC, Intel Xeon).", "r²SCAN+rVV10 relaxation of a molecule in our DFT code, with the learned potential OrbMol-v2 choosing the steps, 8 runs (2 to 13 atoms): 12 to 272 s each on 16 vCPUs (AMD EPYC).", "r²SCAN+rVV10 single point of a molecule in our DFT code, with a search for lower electronic states, 8 runs (2 to 13 atoms): 32 to 192 s each on 8 vCPUs (AMD EPYC).", "rev-vdW-DF2 single point of a molecule in our DFT code, with a search for lower electronic states, 6 runs (2 to 13 atoms): 18 to 92 s each on 8 vCPUs (AMD EPYC).", "RPBE single point of a molecule in our DFT code, with a search for lower electronic states, 6 runs (2 to 13 atoms): 9 to 57 s each on 8 vCPUs (AMD EPYC).", "HSE06-D3(BJ) single point of a molecule in our DFT code, with a search for lower electronic states, 4 runs (2 to 13 atoms): 19 to 41 s each on 8 vCPUs (AMD EPYC).", "ωB97M-V single point of a molecule in our DFT code, with a search for lower electronic states, 2 runs (2 to 5 atoms): 66 to 72 s each on 8 vCPUs (AMD EPYC).", "HSE06-D3(BJ) single point of a molecule in our DFT code, with a search for lower electronic states (9 atoms): 18 s on one H100.", "ωB97M-V single point of a molecule in our DFT code, with a search for lower electronic states (9 atoms): 38 s on one H100.", "HSE06-D3(BJ) single point of a molecule in our DFT code, with a search for lower electronic states (3 atoms): 25 s on one H200.", "ωB97M-V single point of a molecule in our DFT code, with a search for lower electronic states, 3 runs (3 to 13 atoms): 19 s each on one H200.", "a run of our DFT code that needed more memory, 2 runs (10 to 13 atoms): 31 to 49 s each on 8 vCPUs (AMD EPYC).", "r²SCAN+rVV10 single point of the bulk crystal in our DFT code, with a search for lower electronic states (6 atoms): 12 s on 16 vCPUs (AMD EPYC).", "rev-vdW-DF2 single point of the bulk crystal in our DFT code, with a search for lower electronic states (6 atoms): 8 s on 16 vCPUs (AMD EPYC).", "RPBE single point of the bulk crystal in our DFT code, with a search for lower electronic states (6 atoms): 7 s on 16 vCPUs (AMD EPYC).", "HSE06-D3(BJ) single point of the bulk crystal in our DFT code, with a search for lower electronic states (6 atoms): 18 s on one H200."]}